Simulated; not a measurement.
{"formula": "Ba2CuAu6In", "space_group": "C2/m", "property": "plasma frequency and Fermi velocity", "method": {"name": "r²SCAN", "program": "The DFT code and BoltzTraP2 26.3.1", "known_error": "In our tests on 28 metals, its plasma frequencies missed the measured ones by 13% in the median and were mostly too high, most of all in the magnets Fe and FeSn, at 1.7 and 2.6 times the measured."}, "notes": ["BoltzTraP2 interpolated the bands from 1656 irreducible k-points. The sums over the Fermi surface are at 300 K, without spin–orbit coupling. The plasma frequency is Drude's, unscreened. All electrons are taken to have one mean free path λ, which isn't calculated. Correlations that make electrons heavier are left out."], "structure": {"cell": {"a": 12.253, "b": 6.424, "c": 8.288, "beta": 128.23}, "sites": [["Ba", "4i", 0.2597, 0, 0.7074], ["Cu", "2a", 0, 0, 0], ["Au", "4i", 0.2474, 0, 0.124], ["Au", "8j", 0.0286, 0.2242, 0.7741], ["In", "2d", 0, 0.5, 0.5]], "relaxed_in": "r²SCAN", "starting_structure": "a calculated one from the Alexandria database"}, "values": {"plasma_frequency_eV": 3.62, "rms_fermi_velocity_1e5_m_per_s": 5.87, "resistivity_times_mean_free_path_1e-16_ohm_m2": 23.5, "lowest_plasma_frequency_eV": 2.45, "highest_plasma_frequency_eV": 4.18, "resistivity_times_mean_free_path_along_best_axis_1e-16_ohm_m2": 17.8, "resistivity_times_mean_free_path_along_worst_axis_1e-16_ohm_m2": 45.3}, "ground_state": {"method": "r²SCAN", "program": "dft", "energy_above_hull_meV_per_atom": 77, "magnetic_order": "none"}, "notes_on_the_results": {"notes": ["The plasma frequency is 4.18 eV along b, 4.00 at 3° from the normal to the ab plane and 2.45 at 3° from a, with a root mean square of 3.62. On their own k-mesh, these sums have 0.37 states per eV and atom at the Fermi level.", "The resistivity times λ is 17.8 × 10⁻¹⁶ Ω m² along b, 20.3 at 2° from the normal to the ab plane and 45.3 at 2° from a, with a harmonic mean of 23.5."]}, "run_times": {"this_property": ["r²SCAN single point with band energies, 8 runs (10 atoms, 180 k-points): from 13 s (bands at 86 k-points) to 40 s (bands at 320 k-points) on 16 vCPUs (AMD EPYC), summing to 3.7 min.", "BoltzTraP2, band interpolation and Boltzmann transport, 4 runs (10 atoms, 4 bands): from 5 s (86 irreducible k-points) to 16 s (1,656 irreducible k-points) on 4 vCPUs (AMD EPYC), summing to 32 s.", "Together these used 61 vCPU-minutes."]}}